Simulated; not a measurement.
{"material": "amorphous SiO₂/largely crystalline HfO₂ with an oxide layer of 50% Be and 50% Ra", "family": "dipole layers between amorphous silica and largely crystalline hafnia", "design": {"dopant": "Ra", "codopant": "Be", "share": 50}, "added_cations_1e14_per_cm2": {"Be": 3.63, "Ra": 3.63}, "method": "Learned potentials made this structure. NEP89 quenched the two films, and PET-MAD relaxed them, and then, with every mass set to 25 u, melted the middle of the stack at 5000 K, held it at 3200 K for 4.5 ps, cooled it to 1400 K in 9 ps and then to 100 K, and relaxed it. r²SCAN at 500 eV (PAW, Γ point, dipole correction) then relaxed it for up to 12 steps, towards 0.12 eV/Å. Atoms tagged 0 stayed where the potentials put them, and those tagged 2 moved as one body. The undoped stacks' and crystalline oxides' values were calculated beforehand in the DFT code, with the same PAW files. A threshold shift is the vacuum step of a blank, which is the same stack with a layer of HfO₂, less this stack's.", "check_against_measurements": "This method missed its check: for six elements, differences between mean shifts were 0.32 V off, where 0.25 was allowed and predicting no change gives 0.44. That supports a large change's direction, and not its size. The other quantities are unchecked. No measured shift was compared for Be. No measured shift was compared for Ra.", "limits": "There is no silicon channel, gate metal or fixed charge, and the layer was put at the interface by hand. The potentials have no explicit long-range electrostatics. PET-MAD's energies favour large dipoles more than r²SCAN's do, so it probably exaggerates differences between layers. The slab's free faces can set its gap. The melt's height is fixed by an assumed volume for each oxide, which the added thickness mostly repeats.", "note": "This is one small glass. Its step scatters from glass to glass by 0.6 to 1.2 V, depending on the layer, so only the mean of many is a prediction. A state's shares are as the DFT code divides it among the atoms, and another division would give other shares.", "zero_of_the_shifts": "The blank only adds HfO₂ to HfO₂, which should shift nothing, yet its vacuum step lies 0.26 ± 0.05 V from that of the stack with no layer, for an unknown cause. So the zero of these shifts is unsure by about that much, and those from the blank were mostly more negative than the measured ones.", "threshold_shift_of_all_cells_V": {"mean": -0.628, "standard_error": 0.077, "cells": 128, "mean_from_the_stack_with_no_layer": -0.363}, "r2SCAN": {"vacuum_step_hafnia_less_silica_eV": -1.145, "slab_gap_eV": 4.489, "highest_filled_state_shares": {"O": 0.94, "Si": 0.01, "Hf": 0.02, "Be": 0.0, "Ra": 0.02}, "lowest_empty_state_shares": {"O": 0.45, "Si": 0.0, "Hf": 0.49, "Be": 0.0, "Ra": 0.05}, "threshold_shift_V": 0.692, "largest_force_left_eV_per_angstrom": 0.119, "dopants": {"Be": {"effective_coordination_number": 3.38, "oxygen_bond_angstrom": 1.581, "share_of_its_oxygens_on_Si": 0.8, "share_of_its_oxygens_on_Hf": 0.4}, "Ra": {"effective_coordination_number": 5.44, "oxygen_bond_angstrom": 2.792, "share_of_its_oxygens_on_Si": 0.27, "share_of_its_oxygens_on_Hf": 0.86}}, "Si_O_Si_bridges": 41, "oxygens_on_one_Si": 14, "O_O_bonds": 0}, "structure_from_the_learned_potentials": {"cell_angstrom": [10.5, 10.5, 29.0], "elements": "O O Si Si Si O O O Si O O Si O O Si O Si O Si Si O O O O O Si O Si O O O O Si O Si Si O O Si O O O O Si O O O O O O Si O O Si O O O O O O Si O Si O Si Si O O O Si Si O O O O O O O Hf O O Hf O Hf O Hf Hf O Hf O Hf Hf O O Hf O O O Hf O O O O O O Hf O O Hf O O Hf O O Hf O Hf O Hf O Hf Hf Hf O Hf O Hf O O O Hf O O O O O O O O O Hf O O Hf O O Be Ra O O Be Be Be Ra O O O Ra Ra O", "tags": "1110001110011001101110100001111000000010001001111010111100111110101110002211112111212211122112112221222112211121111121111221221112121211221111121111111111111111", "positions_angstrom": [[5.975, 0.277, 11.28], [9.775, 1.194, 10.072], [1.173, 6.371, 11.52], [5.177, 0.056, 7.042], [10.236, 8.836, 7.428], [8.065, 0.122, 8.741], [10.313, 3.296, 11.602], [3.824, 1.133, 10.348], [5.177, 10.06, 12.547], [1.141, 4.42, 7.822], [4.697, 5.555, 5.862], [0.079, 1.725, 11.343], [9.698, 8.705, 13.38], [2.021, 5.082, 5.457], [1.091, 3.98, 6.255], [6.248, 6.807, 10.378], [4.658, 6.735, 15.547], [6.965, 6.523, 7.005], [9.195, 10.221, 9.785], [4.75, 3.945, 9.408], [1.279, 6.062, 9.901], [5.476, 10.496, 8.605], [8.042, 4.784, 11.079], [4.266, 1.364, 6.643], [8.49, 2.088, 7.012], [3.159, 6.142, 5.987], [2.283, 10.496, 5.672], [5.352, 0.966, 9.917], [2.264, 5.545, 12.421], [1.583, 1.45, 10.903], [7.697, 6.976, 12.419], [9.384, 10.019, 6.632], [2.674, 8.983, 6.185], [4.204, 9.258, 6.763], [2.622, 1.268, 6.655], [8.585, 3.684, 6.669], [8.774, 4.814, 7.849], [2.877, 6.382, 7.574], [2.422, 0.669, 9.768], [6.706, 0.15, 6.436], [2.934, 7.616, 5.303], [1.292, 8.655, 7.017], [3.72, 7.229, 10.253], [8.154, 0.487, 7.163], [1.854, 2.555, 6.077], [8.469, 6.816, 9.467], [3.182, 4.262, 9.121], [8.963, 4.267, 13.655], [4.88, 4.696, 10.864], [9.471, 7.399, 7.235], [4.858, 6.313, 10.963], [7.084, 4.106, 6.078], [7.964, 2.42, 12.248], [9.083, 10.069, 12.743], [6.579, 3.766, 14.446], [8.692, 9.644, 11.217], [10.009, 3.853, 5.822], [5.543, 4.683, 8.225], [2.391, 9.548, 9.805], [10.176, 6.297, 12.059], [8.812, 3.78, 12.082], [4.598, 5.446, 16.536], [2.933, 8.519, 10.906], [2.164, 1.002, 8.215], [7.738, 6.359, 10.845], [2.068, 5.464, 8.638], [10.266, 0.75, 12.652], [5.607, 2.54, 9.541], [5.997, 8.936, 13.455], [8.352, 6.4, 7.868], [6.032, 5.204, 6.752], [10.206, 9.215, 9.009], [9.444, 3.429, 22.052], [1.938, 10.289, 21.433], [10.014, 1.858, 20.127], [2.581, 7.0, 17.814], [3.326, 6.469, 14.648], [8.07, 4.824, 16.71], [3.381, 8.69, 21.882], [0.162, 8.678, 19.406], [7.672, 4.567, 19.915], [9.258, 8.736, 17.723], [10.022, 8.773, 23.697], [5.838, 3.71, 20.577], [1.969, 1.694, 23.358], [3.15, 1.653, 21.695], [6.024, 10.003, 15.488], [4.881, 5.638, 20.636], [7.909, 2.149, 14.261], [4.198, 3.471, 21.848], [8.755, 1.51, 21.847], [0.661, 0.13, 19.676], [2.35, 10.351, 18.275], [6.879, 4.845, 22.592], [5.971, 0.128, 20.821], [10.384, 6.679, 17.857], [9.835, 7.123, 21.811], [7.281, 7.836, 23.623], [6.006, 6.709, 22.671], [7.996, 0.125, 13.797], [9.949, 10.264, 21.557], [1.573, 3.645, 21.558], [2.05, 8.741, 23.512], [7.044, 2.023, 20.847], [4.634, 8.284, 16.09], [0.695, 7.016, 23.272], [1.792, 6.905, 21.573], [2.119, 1.896, 19.739], [6.537, 7.925, 19.613], [7.965, 7.202, 18.39], [1.961, 5.12, 23.581], [3.632, 1.521, 18.195], [9.359, 2.165, 15.561], [4.767, 0.538, 13.769], [7.699, 5.343, 14.886], [7.54, 9.455, 16.68], [8.788, 5.333, 21.813], [6.523, 1.428, 15.613], [0.731, 3.507, 19.666], [2.974, 8.283, 19.935], [1.28, 6.992, 19.429], [3.092, 5.266, 21.872], [0.581, 3.478, 23.252], [4.692, 1.609, 20.061], [8.451, 8.632, 22.218], [9.964, 1.512, 23.54], [3.816, 8.816, 18.014], [10.237, 5.29, 20.148], [5.032, 3.709, 18.718], [7.448, 10.426, 22.216], [4.106, 5.504, 18.513], [9.985, 5.303, 23.593], [9.97, 0.177, 18.002], [5.465, 8.481, 21.435], [7.483, 6.986, 21.19], [5.114, 7.197, 18.438], [4.011, 6.856, 22.933], [4.376, 0.113, 22.12], [5.287, 9.633, 19.161], [7.729, 9.486, 19.944], [8.893, 5.378, 18.448], [2.377, 5.044, 19.599], [2.785, 2.582, 16.826], [0.756, 10.362, 23.146], [10.306, 3.84, 17.958], [9.224, 6.728, 14.653], [9.71, 8.175, 14.831], [7.933, 1.881, 17.797], [4.813, 6.63, 12.557], [4.548, 0.176, 16.92], [3.375, 6.296, 13.153], [6.177, 7.386, 13.203], [9.251, 7.124, 12.981], [4.286, 2.984, 14.421], [1.676, 7.932, 11.718], [10.314, 8.773, 16.051], [3.905, 9.272, 11.936], [0.944, 5.337, 15.762], [0.888, 0.714, 15.693], [6.111, 6.66, 14.716]]}, "structure_after_r2SCAN": {"cell_angstrom": [10.5, 10.5, 29.0], "elements": "O O Si Si Si O O O Si O O Si O O Si O Si O Si Si O O O O O Si O Si O O O O Si O Si Si O O Si O O O O Si O O O O O O Si O O Si O O O O O O Si O Si O Si Si O O O Si Si O O O O O O O Hf O O Hf O Hf O Hf Hf O Hf O Hf Hf O O Hf O O O Hf O O O O O O Hf O O Hf O O Hf O O Hf O Hf O Hf O Hf Hf Hf O Hf O Hf O O O Hf O O O O O O O O O Hf O O Hf O O Be Ra O O Be Be Be Ra O O O Ra Ra O", "tags": "1110001110011001101110100001111000000010001001111010111100111110101110002211112111212211122112112221222112211121111121111221221112121211221111121111111111111111", "positions_angstrom": [[6.03, 0.316, 11.226], [9.85, 1.214, 10.002], [1.231, 6.428, 11.513], [5.177, 0.056, 7.042], [10.236, 8.836, 7.428], [8.065, 0.122, 8.741], [10.394, 3.353, 11.51], [3.85, 1.166, 10.298], [5.27, 10.112, 12.516], [1.141, 4.42, 7.822], [4.697, 5.555, 5.862], [0.108, 1.768, 11.296], [9.728, 8.784, 13.314], [2.021, 5.082, 5.457], [1.091, 3.98, 6.255], [6.303, 6.826, 10.303], [4.801, 6.835, 15.456], [6.965, 6.523, 7.005], [9.22, 10.252, 9.765], [4.749, 3.958, 9.406], [1.334, 6.103, 9.9], [5.476, 10.496, 8.605], [8.088, 4.812, 11.012], [4.266, 1.364, 6.643], [8.49, 2.088, 7.012], [3.159, 6.142, 5.987], [2.283, 10.496, 5.672], [5.381, 0.996, 9.892], [2.296, 5.604, 12.439], [1.63, 1.467, 10.929], [7.756, 7.016, 12.356], [9.384, 10.019, 6.632], [2.674, 8.983, 6.185], [4.204, 9.258, 6.763], [2.622, 1.268, 6.655], [8.585, 3.684, 6.669], [8.774, 4.814, 7.849], [2.877, 6.382, 7.574], [2.439, 0.691, 9.768], [6.706, 0.15, 6.436], [2.934, 7.616, 5.303], [1.292, 8.655, 7.017], [3.782, 7.316, 10.209], [8.154, 0.487, 7.163], [1.854, 2.555, 6.077], [8.523, 6.848, 9.439], [3.177, 4.253, 9.115], [9.072, 4.344, 13.56], [4.892, 4.758, 10.822], [9.471, 7.399, 7.235], [4.908, 6.373, 10.901], [7.084, 4.106, 6.078], [8.079, 2.453, 12.166], [9.094, 10.142, 12.707], [6.719, 3.859, 14.361], [8.692, 9.715, 11.191], [10.009, 3.853, 5.822], [5.543, 4.683, 8.225], [2.4, 9.576, 9.805], [10.214, 6.391, 11.976], [8.894, 3.832, 12.009], [4.8, 5.543, 16.439], [2.998, 8.58, 10.907], [2.164, 1.002, 8.215], [7.785, 6.385, 10.804], [2.068, 5.464, 8.638], [10.28, 0.808, 12.61], [5.63, 2.569, 9.53], [6.11, 8.974, 13.343], [8.352, 6.4, 7.868], [6.032, 5.204, 6.752], [10.206, 9.215, 9.009], [9.687, 3.565, 21.928], [2.181, 10.426, 21.309], [10.247, 1.994, 20.002], [2.813, 7.124, 17.702], [3.453, 6.567, 14.59], [8.263, 4.912, 16.627], [3.623, 8.826, 21.758], [0.398, 8.792, 19.318], [7.93, 4.701, 19.81], [9.479, 8.849, 17.622], [10.265, 8.909, 23.572], [6.095, 3.856, 20.465], [2.212, 1.831, 23.234], [3.392, 1.789, 21.571], [6.232, 10.142, 15.396], [5.141, 5.796, 20.532], [8.032, 2.243, 14.212], [4.441, 3.608, 21.724], [8.998, 1.646, 21.723], [0.885, 0.246, 19.538], [2.557, 10.466, 18.171], [7.122, 4.982, 22.468], [6.21, 0.266, 20.697], [10.606, 6.812, 17.747], [10.078, 7.259, 21.687], [7.524, 7.972, 23.499], [6.249, 6.846, 22.547], [8.004, 0.193, 13.759], [10.192, 10.401, 21.432], [1.816, 3.781, 21.434], [2.292, 8.877, 23.388], [7.28, 2.163, 20.737], [4.798, 8.388, 15.978], [0.938, 7.152, 23.148], [2.035, 7.041, 21.449], [2.35, 2.021, 19.635], [6.762, 8.065, 19.492], [8.199, 7.323, 18.303], [2.204, 5.256, 23.457], [3.842, 1.629, 18.104], [9.546, 2.224, 15.394], [4.945, 0.612, 13.732], [7.815, 5.417, 14.818], [7.736, 9.529, 16.584], [9.031, 5.469, 21.689], [6.692, 1.555, 15.601], [0.981, 3.635, 19.537], [3.223, 8.405, 19.823], [1.509, 7.115, 19.298], [3.335, 5.402, 21.748], [0.823, 3.614, 23.128], [4.92, 1.738, 19.945], [8.694, 8.769, 22.094], [10.207, 1.649, 23.416], [4.039, 8.953, 17.898], [10.482, 5.421, 20.034], [5.298, 3.862, 18.624], [7.691, 10.562, 22.092], [4.346, 5.641, 18.404], [10.228, 5.44, 23.469], [10.209, 0.27, 17.886], [5.708, 8.617, 21.31], [7.722, 7.131, 21.073], [5.351, 7.331, 18.313], [4.253, 6.992, 22.809], [4.619, 0.25, 21.996], [5.519, 9.768, 19.044], [7.957, 9.631, 19.818], [9.129, 5.506, 18.326], [2.626, 5.179, 19.496], [2.963, 2.76, 16.827], [0.999, 10.499, 23.022], [10.535, 3.975, 17.854], [9.337, 6.804, 14.564], [9.788, 8.25, 14.758], [8.243, 2.044, 17.746], [4.87, 6.708, 12.486], [4.719, 0.283, 16.815], [3.449, 6.37, 13.105], [6.268, 7.435, 13.126], [9.303, 7.194, 12.928], [4.398, 3.085, 14.494], [1.764, 7.975, 11.738], [10.485, 8.846, 15.925], [3.941, 9.378, 11.932], [1.084, 5.455, 15.603], [1.094, 0.72, 15.548], [6.236, 6.73, 14.612]]}, "run_times": ["melt and quench of 2 cells with the learned potential PET-MAD, 64 runs (160 atoms): 2,158 to 6,108 s each on 4 vCPUs (AMD EPYC, Intel Xeon).", "r²SCAN relaxation, 128 runs (160 atoms): 242 to 1,417 s each on 16 vCPUs (AMD EPYC, Intel Xeon).", "HSE06 single point, 4 runs (160 atoms): 644 to 973 s each on 16 vCPUs (AMD EPYC, Intel Xeon)."]}